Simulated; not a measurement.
{"formula": "Rh3InSnS2", "space_group": "R-3m", "property": "Mössbauer parameters", "of": {"nucleus": "119Sn"}, "method": {"name": "r²SCAN", "program": "dft", "known_error": "In our tests its isomer shifts missed 27 measured ones by 0.12 mm/s on average, and its splittings were typically a quarter off, and too large for tin(II)."}, "notes": ["The parameters are for atoms at rest. Velocities are for the γ ray of 23.87 keV. The splitting has the sign of eQVzz, for the excited level's tabulated quadrupole moment Q of −132 mb (Stone, IAEA, INDC(NDS)-0833, 2021).", "The isomer shift is against CaSnO₃ or SnO₂, from the density at the nucleus by a straight line that is fitted to the measured shifts of 27 sites. How well it ranks similar crystals hasn't been tested.", "Spin–orbit coupling is left out, which can move the gradients at and beside In and Sn. In our tests it moved some heavy elements' by next to nothing, and Bi's in Bi₂Se₃ by over half."], "structure": {"cell": {"a": 5.69, "c": 13.319}, "sites": [["Rh", "9d", 0.5, 0, 0.5], ["In", "3b", 0, 0, 0.5], ["Sn", "3a", 0, 0, 0], ["S", "6c", 0, 0, 0.2857]], "relaxed_in": "r²SCAN", "starting_structure": "a calculated one, made by putting other elements into a structure from the Materials Project or the Crystallography Open Database and relaxing it with the learned potential PET-OMat"}, "values": {"sites": {"Sn": {"isomer_shift_mm_per_s": 2.03, "quadrupole_splitting_mm_per_s": 2.48, "Vzz_1e21_V_per_m2": -29.9, "asymmetry": 0, "Vzz_axis": "along c"}}}, "ground_state": {"method": "r²SCAN", "program": "dft", "energy_above_hull_meV_per_atom": 16, "magnetic_order": "none"}, "notes_on_the_results": {"notes": ["By Löwdin's projections, Sn's valence shell holds 1.47 s and 2.36 p electrons, of which the p orbital along the axis of Vzz holds 1.01 electrons, and the two across it 0.68 each on average. These counts move charge from anions to cations, so they compare only between sites with like neighbours, and to about 0.03 electron. In our tests such counts followed large changes of a gradient, but not always those of about 10%. In a few test crystals an s electron was worth about +3.6 mm/s of shift, and a p electron −0.4.", "The remaining notes are on the crystal's structure and ground state.", "The crystal lies 16 meV per atom above another structure of this formula, one from OQMD in space group R-3m too but with its atoms arranged differently."]}, "run_times": {"this_property": ["r²SCAN single point with electric field gradients (7 atoms, 15×15×15 k-mesh): 12 s on 16 vCPUs (AMD EPYC).", "r²SCAN single point with electric field gradients (7 atoms, 12×12×12 k-mesh): 21 s on 4 vCPUs (AMD EPYC).", "r²SCAN single point (7 atoms, 9×9×9 k-mesh): 15 s on 4 vCPUs (AMD EPYC).", "Together these used 5.6 vCPU-minutes."]}}